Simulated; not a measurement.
{"formula": "HfTiRuRh", "space_group": "P4mm", "property": "electric field gradients and quadrupole couplings", "method": {"name": "r²SCAN", "program": "dft", "known_error": "In our tests on 74 crystals, 83 quadrupole couplings of various elements lay typically 10% from the measured ones, and within 25% four times in five, though small ones can be far off."}, "notes": ["The gradients are for atoms at rest. Vzz is the tensor's principal value of largest size. A coupling is the size of eQVzz/h, for the isotope's tabulated quadrupole moment Q (Stone, IAEA, INDC(NDS)-0833, 2021).", "Spin–orbit coupling is left out, which can move the gradients at and beside Hf. In our tests it moved some heavy elements' by next to nothing, and Bi's in Bi₂Se₃ by over half."], "caution": "Some of these results are doubtful; see the notes after them.", "values": {"sites": {"Hf": {"Vzz_1e21_V_per_m2": 2.5, "asymmetry": 0.0, "isotope": "177Hf", "quadrupole_coupling_size_MHz": 204, "highest_NQR_line_MHz": 43.6}, "Ti": {"Vzz_1e21_V_per_m2": 0.1, "asymmetry": 0.0, "Vzz_axis": "along c", "isotope": "49Ti", "quadrupole_coupling_size_MHz": 0.614, "highest_NQR_line_MHz": 0.132}, "Ru": {"Vzz_1e21_V_per_m2": 0.04, "asymmetry": 0.0, "isotope": "101Ru", "quadrupole_coupling_size_MHz": 0.496, "highest_NQR_line_MHz": 0.149}, "Rh": {"Vzz_1e21_V_per_m2": -1.82, "asymmetry": 0.0}}}, "structure": {"cell": {"a": 3.181, "c": 6.245}, "sites": [["Hf", "1a", 0, 0, 0], ["Ti", "1a", 0, 0, 0.4973], ["Ru", "1b", 0.5, 0.5, 0.2607], ["Rh", "1b", 0.5, 0.5, 0.7391]], "relaxed_in": "r²SCAN", "starting_structure": "a calculated one from the Alexandria database"}, "ground_state": {"method": "r²SCAN", "program": "dft", "energy_above_hull_meV_per_atom": 76, "magnetic_order": "none"}, "notes_on_the_results": {"notes": ["At Hf, Ru and Rh, a coarser mesh of k-points may change the gradient by up to a quarter, or by 0.04 × 10²¹ V/m² where it is small."]}, "run_times": {"this_property": ["r²SCAN single point with electric field gradients (4 atoms, 15,552 k-points): 31 s on 16 vCPUs (AMD EPYC).", "r²SCAN single point with electric field gradients (4 atoms, 5,832 k-points): 53 s on 4 vCPUs (AMD EPYC).", "Together these used 12 vCPU-minutes."]}}